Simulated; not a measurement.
{"formula": "Pd5Cu2Te", "space_group": "I4/mmm", "property": "band gap", "method": {"name": "HSE06, without phonons or spin–orbit coupling, but for the values that name the coupling", "program": "dft", "known_error": "In our tests HSE06 closed several narrow gaps, of up to 0.3 eV, and an optical one of 0.75 eV. A zero can also be false where the real crystal has a lower symmetry."}, "notes": ["The calculation keeps the crystal's symmetry, so it could miss a gap that needs orbitals or charges to order, or atoms to pair."], "structure": {"cell": {"a": 5.708, "c": 7.349}, "sites": [["Pd", "2a", 0, 0, 0], ["Pd", "8f", 0.25, 0.25, 0.25], ["Cu", "4c", 0, 0.5, 0], ["Te", "2b", 0, 0, 0.5]], "relaxed_in": "r²SCAN", "starting_structure": "a calculated one from the Alexandria database"}, "values": {"band_gap_eV": 0.0, "band_gap_with_spin_orbit_eV": 0.0}, "ground_state": {"method": "r²SCAN", "program": "dft", "energy_above_hull_meV_per_atom": 57, "band_gap_eV": 0.0, "band_gap_with_spin_orbit_eV": 0.0, "magnetic_order": "none"}, "notes_on_the_results": {"notes": ["When HSE06 is made self-consistent with spin–orbit coupling, there is still no gap."]}, "run_times": {"this_property": ["HSE06 single point with band energies (8 atoms, 5×5×5 k-mesh, bands at 13 k-points): 19 s on 16 vCPUs (AMD EPYC).", "HSE06 single point (8 atoms, 5×5×5 k-mesh): 14 s on 16 vCPUs (AMD EPYC).", "r²SCAN+SOC single point with band energies (8 atoms, 6×6×6 k-mesh, with a search for the band edges over many further k-points): 19 s on 16 vCPUs (AMD EPYC).", "HSE06+SOC single point with band energies (8 atoms, 5×5×5 k-mesh, bands at 3 k-points): 1.8 min on 32 vCPUs (AMD EPYC).", "Together these used 73 vCPU-minutes."]}}